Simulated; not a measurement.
{"material": "amorphous Mg₀.₅Si₀.₅O₁.₂₉N₀.₁₄ on 4H-SiC", "family": "amorphous insulators on GaN and silicon carbide", "design": {"channel": "4H-SiC", "host": "Si", "guest": "Mg", "share": 0.5, "nitrogen": 0.1}, "what": "one cell of amorphous Mg₀.₅Si₀.₅O₁.₂₉N₀.₁₄", "formula": "Mg26N8O66Si26", "method": "Quenched from the melt with the learned potential PET-MAD, which also gave the vibrations, and relaxed with its cell in r²SCAN (our DFT code). The gap with vibrations is from one snapshot, so its difference from the gap at rest is noisy. A gap is at Γ. It passes over one filled level for every 20 anions, and up to as many empty ones that are spread over fewer than ten atoms. The optical permittivity is from r²SCAN in VASP.", "check_against_measurements": {"summary": "Barriers for holes were compared with 18 photoemission values from three groups, mostly of simple oxides on GaN. A change of insulator within one group's values was 0.63 eV off, against 1.03 eV for predicting no change, but among the metal oxides alone it was hardly better than predicting no change. Barriers for electrons failed the same check (1.6 eV off, no better than no change), and oxynitrides, the interface's own dipole and the other properties are unchecked.", "properties": {"barrier for holes": {"bar": "missed, with an error in a change of 0.63 eV, where 0.5 was allowed and predicting no change gives 1.03", "least_change_taken_as_resolved": "0.65 eV"}}, "failed": {"barrier for electrons": "an error in a change of 1.63 eV, against a bar of 0.50 and 1.60 for predicting no change"}}, "known_limit": "Against 12 measured cases on GaN and SiC, ten of this method's conduction edges were within about 0.8 eV, as often high as low. MgO's was about 3 eV too low, and that of an oxide of Al and Ti 1.5 eV too high. So a change in the barrier for electrons between insulators was no better than predicting none.", "caveats": ["By our own rule, a cell is partly crystallised if its cations' strongest Bragg peak is over half a perfect crystal's. Glassy ones have 0.15 to 0.4 of it, and some lie between.", "The hybrid's gaps of these glasses can miss those of real films by about 2 eV either way. Silica's is 9.9 eV against a measured 8.9 (Afanas'ev and Stesmans, 2000), and MgO's barriers on GaN are 2.3 eV for holes and 0.1 for electrons, against a measured 1.2 and 2.8 (Supardan and colleagues, 2019)."], "quench_ps": 14.1, "partly_crystallised": false, "density_g_cm3": 2.555, "optical_permittivity_zz": 2.55, "gap_ev": {"r2scan": 3.784, "hse06": 4.805, "dielectric_dependent_pbe0": 6.855, "dielectric_dependent_pbe0_with_vibrations": 6.632}, "cations": {"Mg": {"anions_around": 4.423, "median_bond_angstrom": 2.032}, "Si": {"anions_around": 4.0, "median_bond_angstrom": 1.637}}, "largest_force_left_ev_angstrom": 0.032, "structure_from_learned_potential": {"lattice_angstrom": [[11.807, 0.0, 0.0], [0.0, 11.807, 0.0], [0.0, 0.0, 11.807]], "sites_fractional": [["O", 0.522, 0.8918, 0.265], ["O", 0.0493, 0.8204, 0.3507], ["Si", 0.3298, 0.5159, 0.0223], ["O", 0.621, 0.4688, 0.0668], ["Si", 0.5555, 0.546, 0.1575], ["Si", 0.9557, 0.4184, 0.2184], ["O", 0.6973, 0.3362, 0.8849], ["Mg", 0.1684, 0.6258, 0.8427], ["Mg", 0.4738, 0.183, 0.4997], ["O", 0.6354, 0.6703, 0.4499], ["O", 0.5633, 0.5095, 0.2952], ["O", 0.2814, 0.8876, 0.7221], ["Si", 0.5991, 0.9809, 0.6358], ["Mg", 0.9843, 0.8704, 0.4981], ["O", 0.2493, 0.543, 0.701], ["Mg", 0.891, 0.5661, 0.7727], ["O", 0.038, 0.2388, 0.4149], ["Si", 0.7166, 0.7463, 0.158], ["N", 0.4195, 0.8785, 0.4613], ["Mg", 0.9773, 0.1112, 0.906], ["O", 0.2332, 0.3555, 0.2822], ["O", 0.848, 0.9905, 0.8774], ["O", 0.4254, 0.5478, 0.1146], ["Mg", 0.137, 0.1924, 0.1061], ["O", 0.9202, 0.0165, 0.4353], ["O", 0.4477, 0.2963, 0.6088], ["Mg", 0.7864, 0.4176, 0.5415], ["O", 0.6001, 0.6746, 0.1509], ["O", 0.3556, 0.0348, 0.2706], ["O", 0.0844, 0.2204, 0.96], ["O", 0.7169, 0.0093, 0.7005], ["Mg", 0.5978, 0.9298, 0.4273], ["Si", 0.7613, 0.3154, 0.7629], ["O", 0.0638, 0.4917, 0.2493], ["O", 0.8366, 0.2528, 0.505], ["O", 0.2622, 0.9808, 0.0601], ["Mg", 0.4339, 0.172, 0.2017], ["Si", 0.8932, 0.5952, 0.0359], ["O", 0.3041, 0.2183, 0.1013], ["O", 0.8132, 0.5527, 0.4497], ["N", 0.1224, 0.0199, 0.2432], ["O", 0.4156, 0.2542, 0.3607], ["Mg", 0.9364, 0.864, 0.812], ["O", 0.5653, 0.0694, 0.1337], ["Si", 0.8434, 0.022, 0.3196], ["Si", 0.9005, 0.2535, 0.3856], ["O", 0.8851, 0.3785, 0.3282], ["O", 0.0888, 0.3992, 0.5773], ["Si", 0.6269, 0.9653, 0.2036], ["O", 0.1983, 0.3324, 0.7457], ["Si", 0.307, 0.5809, 0.4352], ["O", 0.0231, 0.6375, 0.0207], ["Mg", 0.185, 0.7324, 0.3259], ["O", 0.3119, 0.4445, 0.4694], ["Mg", 0.2707, 0.8482, 0.5527], ["Mg", 0.2366, 0.9287, 0.9026], ["O", 0.5962, 0.4544, 0.5217], ["O", 0.3443, 0.2038, 0.869], ["O", 0.6606, 0.3065, 0.6629], ["O", 0.3162, 0.601, 0.9182], ["O", 0.0925, 0.8094, 0.1454], ["N", 0.8685, 0.1598, 0.2815], ["O", 0.2423, 0.6898, 0.4899], ["Si", 0.2495, 0.9739, 0.192], ["Mg", 0.5523, 0.9507, 0.9772], ["N", 0.6867, 0.88, 0.1038], ["O", 0.9079, 0.0983, 0.0626], ["Mg", 0.8898, 0.1152, 0.6125], ["Si", 0.1049, 0.2682, 0.5374], ["O", 0.7684, 0.7231, 0.2848], ["N", 0.7061, 0.9946, 0.3173], ["O", 0.9874, 0.2974, 0.154], ["Si", 0.3982, 0.9061, 0.3272], ["Si", 0.3034, 0.3263, 0.398], ["O", 0.9059, 0.9348, 0.2225], ["Mg", 0.1042, 0.0014, 0.6703], ["Mg", 0.8453, 0.9416, 0.0456], ["Mg", 0.7991, 0.8254, 0.6377], ["N", 0.4982, 0.4538, 0.7577], ["O", 0.8283, 0.4237, 0.7075], ["O", 0.42, 0.881, 0.8995], ["O", 0.6358, 0.8597, 0.5782], ["Si", 0.2009, 0.4828, 0.2327], ["O", 0.8142, 0.6989, 0.0736], ["O", 0.9624, 0.8514, 0.9769], ["Mg", 0.095, 0.0652, 0.4136], ["Si", 0.4109, 0.864, 0.7638], ["O", 0.8424, 0.7756, 0.4871], ["Mg", 0.5061, 0.7508, 0.5479], ["Si", 0.5476, 0.3856, 0.6439], ["O", 0.4432, 0.6088, 0.4657], ["O", 0.0537, 0.5224, 0.7725], ["O", 0.847, 0.5282, 0.9293], ["Si", 0.7561, 0.073, 0.8195], ["O", 0.29, 0.8487, 0.2567], ["N", 0.8305, 0.1878, 0.7739], ["O", 0.3662, 0.3973, 0.9584], ["O", 0.4934, 0.967, 0.7177], ["O", 0.7694, 0.2669, 0.0992], ["O", 0.6481, 0.0734, 0.9056], ["O", 0.233, 0.241, 0.4853], ["O", 0.2174, 0.4865, 0.0953], ["Mg", 0.1781, 0.1933, 0.8358], ["Mg", 0.6455, 0.1872, 0.0244], ["Mg", 0.7679, 0.4096, 0.0174], ["O", 0.9423, 0.939, 0.6549], ["Si", 0.3726, 0.2588, 0.9903], ["O", 0.1431, 0.9468, 0.5201], ["O", 0.1166, 0.0325, 0.8293], ["O", 0.5038, 0.2593, 0.0283], ["O", 0.8775, 0.4946, 0.1346], ["N", 0.2648, 0.5861, 0.3001], ["O", 0.4485, 0.7418, 0.7073], ["O", 0.8652, 0.7282, 0.7512], ["Mg", 0.55, 0.4073, 0.9204], ["Mg", 0.3619, 0.3339, 0.7526], ["O", 0.5764, 0.0654, 0.5317], ["Si", 0.1455, 0.4508, 0.6987], ["Mg", 0.3971, 0.5907, 0.7637], ["Si", 0.0393, 0.8992, 0.2399], ["Si", 0.5643, 0.552, 0.4261], ["Si", 0.0623, 0.7718, 0.0156], ["Si", 0.88, 0.2018, 0.1441], ["Si", 0.7782, 0.6779, 0.4172], ["O", 0.0623, 0.1633, 0.6143], ["O", 0.1576, 0.776, 0.9185]]}, "structure_after_r2scan": {"lattice_angstrom": [[12.439, -0.17, -0.081], [-0.17, 11.295, 0.066], [-0.081, 0.066, 11.708]], "sites_fractional": [["O", 0.5352, 0.9066, 0.3015], ["O", 0.0501, 0.8179, 0.359], ["Si", 0.3339, 0.5091, 0.0172], ["O", 0.5988, 0.4532, 0.0527], ["Si", 0.5475, 0.5388, 0.1441], ["Si", 0.9514, 0.4431, 0.2042], ["O", 0.6917, 0.3369, 0.8749], ["Mg", 0.1747, 0.6339, 0.8424], ["Mg", 0.4609, 0.1106, 0.5136], ["O", 0.6325, 0.6594, 0.4259], ["O", 0.547, 0.4963, 0.2803], ["O", 0.2885, 0.8968, 0.7377], ["Si", 0.6019, 0.958, 0.6425], ["Mg", 0.9767, 0.8748, 0.5002], ["O", 0.239, 0.5614, 0.697], ["Mg", 0.9054, 0.5568, 0.7826], ["O", 0.0407, 0.2543, 0.4112], ["Si", 0.7141, 0.7534, 0.1573], ["N", 0.3989, 0.9234, 0.4799], ["Mg", 0.0013, 0.0714, 0.9552], ["O", 0.2278, 0.3394, 0.2829], ["O", 0.8527, 0.9785, 0.8786], ["O", 0.4243, 0.5596, 0.1062], ["Mg", 0.178, 0.1863, 0.1367], ["O", 0.9359, 0.0255, 0.426], ["O", 0.4542, 0.2517, 0.6079], ["Mg", 0.7881, 0.4154, 0.548], ["O", 0.6146, 0.6625, 0.1379], ["O", 0.3658, 0.0347, 0.2597], ["O", 0.1012, 0.1948, 0.0004], ["O", 0.7082, 0.9537, 0.7262], ["Mg", 0.6682, 0.9116, 0.4414], ["Si", 0.7506, 0.311, 0.7546], ["O", 0.0708, 0.4932, 0.2251], ["O", 0.8464, 0.2618, 0.4958], ["O", 0.262, 0.9693, 0.0612], ["Mg", 0.4445, 0.1792, 0.2195], ["Si", 0.8824, 0.6222, 0.035], ["O", 0.3338, 0.2151, 0.1054], ["O", 0.8137, 0.5613, 0.4655], ["N", 0.1427, 0.0178, 0.2493], ["O", 0.402, 0.237, 0.3744], ["Mg", 0.9547, 0.8733, 0.8125], ["O", 0.572, 0.0919, 0.1593], ["Si", 0.8619, 0.0319, 0.3097], ["Si", 0.9113, 0.27, 0.3785], ["O", 0.9001, 0.4015, 0.3239], ["O", 0.0945, 0.4153, 0.5753], ["Si", 0.6315, 0.98, 0.22], ["O", 0.2001, 0.3333, 0.7454], ["Si", 0.3088, 0.5814, 0.4293], ["O", 0.0063, 0.6592, 0.0123], ["Mg", 0.1835, 0.7315, 0.3288], ["O", 0.3162, 0.44, 0.4706], ["Mg", 0.261, 0.8622, 0.5649], ["Mg", 0.2365, 0.9418, 0.8967], ["O", 0.5603, 0.4437, 0.5036], ["O", 0.3192, 0.1838, 0.8692], ["O", 0.6604, 0.3286, 0.6468], ["O", 0.3136, 0.5963, 0.912], ["O", 0.1027, 0.8022, 0.1573], ["N", 0.8844, 0.1758, 0.2704], ["O", 0.256, 0.696, 0.4885], ["Si", 0.2609, 0.9625, 0.1949], ["Mg", 0.5643, 0.935, 0.9801], ["N", 0.6736, 0.8896, 0.1142], ["O", 0.88, 0.1075, 0.0548], ["Mg", 0.886, 0.1262, 0.607], ["Si", 0.1002, 0.2792, 0.5364], ["O", 0.7711, 0.724, 0.2801], ["N", 0.7316, 0.0005, 0.3143], ["O", 0.952, 0.3335, 0.1161], ["Si", 0.4063, 0.9191, 0.3398], ["Si", 0.2995, 0.3139, 0.4037], ["O", 0.9245, 0.9402, 0.2177], ["Mg", 0.0834, 0.02, 0.6694], ["Mg", 0.8387, 0.9342, 0.047], ["Mg", 0.8007, 0.8196, 0.6556], ["N", 0.4783, 0.4357, 0.739], ["O", 0.8341, 0.4168, 0.712], ["O", 0.4379, 0.873, 0.9034], ["O", 0.6163, 0.8298, 0.5828], ["Si", 0.1998, 0.4737, 0.226], ["O", 0.8124, 0.7389, 0.0625], ["O", 0.9912, 0.8925, 0.9937], ["Mg", 0.1044, 0.0719, 0.4161], ["Si", 0.4126, 0.865, 0.7693], ["O", 0.8079, 0.7981, 0.485], ["Mg", 0.4734, 0.7649, 0.5421], ["Si", 0.5344, 0.369, 0.6276], ["O", 0.4399, 0.6218, 0.4412], ["O", 0.0607, 0.516, 0.7849], ["O", 0.8341, 0.5422, 0.9354], ["Si", 0.7571, 0.0534, 0.8217], ["O", 0.3053, 0.8412, 0.2687], ["N", 0.8001, 0.174, 0.7503], ["O", 0.3761, 0.3888, 0.9578], ["O", 0.4915, 0.9701, 0.7103], ["O", 0.7509, 0.2772, 0.1044], ["O", 0.6622, 0.057, 0.916], ["O", 0.22, 0.2347, 0.492], ["O", 0.2285, 0.4704, 0.0904], ["Mg", 0.1622, 0.2027, 0.8541], ["Mg", 0.6427, 0.1841, 0.0232], ["Mg", 0.7475, 0.4193, 0.0109], ["O", 0.9332, 0.9474, 0.6512], ["Si", 0.379, 0.2418, 0.9793], ["O", 0.1332, 0.9505, 0.5333], ["O", 0.1055, 0.0298, 0.8296], ["O", 0.5057, 0.229, 0.9698], ["O", 0.8718, 0.5411, 0.1509], ["N", 0.2577, 0.5811, 0.2983], ["O", 0.4336, 0.7401, 0.7042], ["O", 0.8904, 0.7261, 0.7557], ["Mg", 0.542, 0.3904, 0.8971], ["Mg", 0.3562, 0.2993, 0.7353], ["O", 0.6107, 0.0512, 0.5384], ["Si", 0.1474, 0.457, 0.7013], ["Mg", 0.3869, 0.5795, 0.7566], ["Si", 0.0488, 0.9006, 0.2452], ["Si", 0.5485, 0.5479, 0.4098], ["Si", 0.0705, 0.7871, 0.0214], ["Si", 0.8658, 0.2206, 0.1323], ["Si", 0.7661, 0.6788, 0.4154], ["O", 0.0475, 0.1791, 0.6178], ["O", 0.1579, 0.7827, 0.9227]]}, "run_times": ["r²SCAN and HSE06 on the channel's crystal in our DFT code (8 atoms): 8 s on 16 vCPUs (Intel Xeon).", "melt, quench and vibrations of the glass with PET-MAD, 6 runs (126 atoms): 2,773 to 2,915 s each on 4 vCPUs (AMD EPYC).", "r²SCAN relaxation of the glass in our DFT code, 6 runs (126 atoms): 111 to 414 s each on 16 vCPUs (AMD EPYC).", "levels of the glass in our DFT code, once with HSE06 and twice with dielectric-dependent PBE0, 6 runs (126 atoms): 285 to 457 s each on 16 vCPUs (AMD EPYC).", "melt and quench of the insulator on the channel with PET-MAD, 10 runs (296 atoms): 785 to 2,644 s each on 16 vCPUs (AMD EPYC, Intel Xeon).", "r²SCAN relaxation of the stack in our DFT code, 10 runs (392 atoms): 193 to 670 s each on 16 vCPUs (AMD EPYC, Intel Xeon)."]}